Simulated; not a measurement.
{"formula": "MnNbS5", "space_group": "P2_1/m", "property": "magnetic moments under pressure", "method": {"name": "r²SCAN+rVV10, from cells of slightly less and more volume with the shape and atoms relaxed, at 0 K", "program": "dft", "known_error": "In our tests of r²SCAN on three strongly magnetic metals, the net moment's fall with pressure was within 12% of the measured one in two of them, but three times too small in YFe₂, and in 29 crystals whose d ln m/d ln V was 1 or more, another meta-GGA found no magnetic order in half, and typically differed by a factor of two in the rest."}, "notes": ["Its molecules, chains or layers are only weakly bound to one another, so the modulus, and any slope per GPa, is rough.", "The remaining notes are on the crystal's structure and ground state.", "Without a U, r²SCAN+rVV10 can turn an insulating sulfide or selenide with moments into a metal, as r²SCAN did GaV₄S₈ in our tests, though most such metals had no gap in HSE06 either.", "r²SCAN+rVV10 can give a metal moments that are too large, or that the real one lacks, and can choose the wrong order."], "caution": "The crystal's structure or ground state is in some doubt; see the notes after the results.", "structure": {"cell": {"a": 8.806, "b": 3.365, "c": 9.985, "beta": 114.89}, "sites": [["Mn", "2e", 0.0673, 0.25, 0.3923], ["Nb", "2e", 0.7765, 0.25, 0.8642], ["S", "2e", 0.0118, 0.25, 0.131], ["S", "2e", 0.1325, 0.25, 0.6487], ["S", "2e", 0.3408, 0.25, 1.0154], ["S", "2e", 0.4598, 0.25, 0.2414], ["S", "2e", 0.7369, 0.25, 0.5918]], "relaxed_in": "r²SCAN+rVV10", "starting_structure": "a guess, made by putting other elements into a structure that a learned potential had relaxed, and scaling its cell"}, "values": {"log_moment_slope_with_log_volume": 0.19, "hydrostatic_bulk_modulus_GPa": 29.5}, "ground_state": {"method": "r²SCAN+rVV10", "program": "dft", "energy_above_hull_meV_per_atom": 5, "magnetic_order": "antiferromagnetic"}, "notes_on_the_results": {"notes": ["With 2% less and more volume (steps of 0.02 in ln V), and the shape and atoms relaxed, in the same magnetic order, the pressure changes by +0.65 and −0.53 GPa, which is a bulk modulus of 29.5 GPa. Each 1% of volume changes a by 0.53%, b by 0.10% and c by 0.22%, and the angles too.", "The integral of the spin density's size, which is 0.56 μB per atom, changes by −0.39% when squeezed and by +0.37% when stretched, so d ln m/d ln V is 0.19.", "The remaining notes are on the crystal's structure and ground state.", "A non-collinear magnetic order, of which none was calculated, is likely to be lower.", "In its magnetic order, a distortion strains the crystal by up to 0.3% and shifts atoms by up to 0.03 Å, which is averaged out in the structure that is given."]}, "run_times": {"this_property": ["r²SCAN+rVV10 relaxation in a fixed cell, 9 runs (28 atoms, 160 k-points, spin-polarised): from 1.7 min (3 steps) to 3.1 min (5 steps) on 16 vCPUs (AMD EPYC), summing to 22 min."]}}